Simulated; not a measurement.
{"formula": "PrMgPt", "space_group": "P-62m", "property": "relaxed structure and formation energy", "method": {"name": "r²SCAN", "program": "our DFT code", "known_error": "On compounds of trivalent lanthanides with 4f in the core in our tests, it missed measured volumes by 1.5% and five formation enthalpies by 0.1 eV per atom on average. Its competing phases and elements may have used one too. Put on one zero, their energies agreed within 0.13 meV per atom in nine of ten, but about one magnetic run in fifty ended in another state."}, "notes": ["A learned potential took the relaxation's first steps, and DFT finished it. No distortion of lower symmetry was looked for, except any that an order of spins or orbitals brings, so the crystal may be unstable against one.", "The values with spin–orbit coupling rest on a further run, with no atom moved. All the others leave it out. In our tests on six compounds, our DFT code and VASP differed by 0.01 eV per atom on average in the coupling's effect on the formation energy. The coupling's change in the states at the Fermi level is from a coarse mesh of k-points, which in our tests left it up to 0.06 per eV per atom off.", "The hull is built from a list of measured and predicted phases of these elements, in the same method. Most of those were relaxed by a learned potential and then loosely by DFT, which in a few left the potential's cell as it was.", "The states at the Fermi level are averaged over about 0.1 eV.", "A label such as Pt1 counts that element's sites, in the structure's order.", "The formation energy is relative to double hcp Pr, hcp Mg and fcc Pt.", "Our list of phases has no other structure of this formula, so none was compared.", "Pr is calculated as trivalent, with its 4f electrons held in the core, so their moment and levels are left out. Its PAW file is pslibrary's, regenerated with an added f projector that was set by agreement with VASP.", "Holding 4f in the core leaves false steps in formation energy from one lanthanide to the next. The energy above the hull mostly cancels these steps. A frozen 4f shell overstates the lanthanides' contraction. In our r²SCAN tests against measured cells, insulators' volumes were typically 2% too large with Pr or Nd and 1 to 2% too small with Dy to Tm, against 0.5% too large with Y, La or Lu.", "Its values with spin–orbit coupling are our DFT code's without it, plus the changes that VASP finds in r²SCAN, since our DFT code can't add it with our PAW files that hold 4f electrons in the core."], "structure": {"cell": {"a": 7.602, "c": 4.132}, "sites": [["Pr", "3f", 0.4136, 0, 0], ["Mg", "3g", 0.7626, 0, 0.5], ["Pt", "1a", 0, 0, 0], ["Pt", "2d", "1/3", "2/3", 0.5]], "relaxed_in": "r²SCAN", "before_relaxation": {"source": "a measured one from the Crystallography Open Database", "space_group": "P-62m", "cell": {"a": 7.523, "c": 4.127}, "sites": [["Pr", "3f", 0.4138, 0, 0], ["Mg", "3g", 0.7609, 0, 0.5], ["Pt", "1a", 0, 0, 0], ["Pt", "2d", "1/3", "2/3", 0.5]]}}, "values": {"formation_energy_eV_per_atom": -0.934, "energy_above_hull_meV_per_atom": 0, "band_gap_eV": 0.0, "states_at_fermi_level_per_eV_per_atom": 0.79, "unenhanced_sommerfeld_coefficient_mJ_per_K2_per_mol_of_atoms": 1.86, "density_g_per_cm3": 8.68, "volume_Å3_per_atom": 22.98, "magnetic_order_without_4f_moments": "none", "formation_energy_with_spin_orbit_eV_per_atom": -0.924, "band_gap_with_spin_orbit_eV": 0.0, "states_at_fermi_level_with_spin_orbit_per_eV_per_atom": 0.76, "dimensions_of_bonding": 3, "is_polar": false, "nearest_neighbours_Å": {"Mg–Pt": 2.74, "Pr–Pt": 3.08}, "neighbours": {"Pr": "5 Pt (4 at 3.08 and 1 at 3.14 Å) and 6 Mg (2 at 3.36 and 4 at 3.43 Å)", "Mg": "4 Pt (2 at 2.74 and 2 at 2.97 Å), 2 Mg at 3.13 Å and 6 Pr (2 at 3.36 and 4 at 3.43 Å)", "Pt1": "6 Mg at 2.74 Å and 3 Pr at 3.14 Å", "Pt2": "3 Mg at 2.97 Å and 6 Pr at 3.08 Å"}, "shortest_distances_of_other_pairs_Å": {"Pr–Pr": 3.97}, "lowest_mixture_of_other_formulas": [{"formula": "PrMg2Pt", "space_group": "Cmcm", "share_of_atoms": 0.667, "formation_energy_eV_per_atom": -0.729, "structure_is_from": "OQMD"}, {"formula": "PrPt", "space_group": "Pnma", "share_of_atoms": 0.333, "formation_energy_eV_per_atom": -1.211, "structure_is_from": "the Materials Project"}], "energy_above_that_mixture_meV_per_atom": -45}, "measured": ["Measured at an unlisted temperature: a = 7.523 Å and c = 4.127 Å (Zeitschrift für Naturforschung B 57, 488, 2002; COD 7222778). The relaxed volume is 2.2% larger. In the measured cell, the relaxed fractional coordinates put every atom within 0.02 Å of its measured place.", "Measured: volume 22.48 Å³/atom (diffraction)."], "notes_on_the_results": {"notes": ["The relaxed crystal is itself among the listed phases, one from the Materials Project, and the Materials Project or the COD lists a sample in its space group.", "No lower state came from starting with parallel or opposed spins."]}, "run_times": {"relaxation_and_ground_state": ["The learned potential PET-OMat, first guess at the structure, which DFT may not use (9 atoms): 7 s on 4 vCPUs (Intel Xeon).", "Our DFT code, r²SCAN single point, 10 runs (9 atoms): from 11 s (324 k-points, light settings) to 31 s (225 k-points, spin-polarised, light settings) on 4 vCPUs (AMD EPYC), summing to 3.1 min.", "Our DFT code, r²SCAN single point, 4 runs (18 atoms, spin-polarised, light settings): from 17 s (5×5×5 k-mesh) to 32 s (162 k-points) on 16 vCPUs (AMD EPYC), summing to 1.7 min.", "Our DFT code, r²SCAN relaxation (9 atoms, 225 k-points, 5 steps): 23 s on 4 vCPUs (AMD EPYC).", "Our DFT code, r²SCAN relaxation (9 atoms, 588 k-points, 4 steps): 16 s on 16 vCPUs (AMD EPYC).", "Our DFT code, r²SCAN single point with band energies (9 atoms, 250 k-points, bands at 120 k-points): 12 s on 16 vCPUs (AMD EPYC)."]}}